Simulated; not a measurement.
{"defect": "a vacancy of N", "place": "1.0 Å into the Al₀.₅Ga₀.₅N from interface 1, the Ga face, (0001), of GaN under Al₀.₅Ga₀.₅N", "stack": "Al₀.₅Ga₀.₅N on GaN(0001)", "series": ["the N vacancy in a stack of Al₀.₅Ga₀.₅N on GaN(0001), by its depth at interface 1, the Ga face, (0001), of GaN under Al₀.₅Ga₀.₅N"], "model": "The clean cell has 320 atoms and is 12.7 × 11.0 Å in the plane. It repeats 13 Å of GaN and 13 Å of Al₀.₅Ga₀.₅N, with no vacuum. The cell is a coherent (0001) superlattice of 13 Å of GaN and 13 Å of Al₀.₅Ga₀.₅N, with GaN's r²SCAN lattice constant in the plane (a = 3.184 Å). The Al₀.₅Ga₀.₅N is stretched by 1.3%. An alloy is ordered, so that each site's four neighbours have their sublattice's mean composition, and its band edges differ somewhat from a random one's. The stack has no carriers to screen its interfaces' polarisation charges, so each layer has a field, and there is no electron gas. It was built from the ideal lattices, and r²SCAN relaxed its atoms and its period.", "method": "Plane-wave PAW DFT in our DFT code, with waves that fade out about a cutoff of 510 eV and end at 561, the one k-point (¼, ¼, ¼) and 0.01 eV of Gaussian smearing. The meta-GGA r²SCAN and the screened hybrid HSE06 each relaxed all the atoms, at a fixed lattice. The learned potential PET-MAD, which knows no charge, relaxed 86 starts near this site and proposed 32 forms. Rough neutral single points, and then the relaxed states' orbitals, suggested which charges could be stable with the Fermi level between about -0.3 and 3.8 eV on HSE06's scale below. No charge past ±4 was tried, nor past ±2 in a cell that differs from the clean one only by an O atom or an added H. r²SCAN relaxed the likeliest forms, and some that were built by rule, with the charge +3, +2, +1, 0, −1, −2, −3 or −4. In each charge that it held, it also relaxed any new form among the lowest two that another learned potential found from those forms and 32 or more distortions. That search had two rounds, whose starts and forms are counted together, repeats included. The second had more and other distortions, and handed up to twice as many forms to r²SCAN. HSE06 relaxed the lowest of them and further starts, with the charge +3, +2, +1, 0, −1 or −2. Each charge's lowest state was then solved again, in every functional, with a free spin and a search for lower electronic states. A charge counts only if it stays at the defect. Its periodic images are removed by this study's own solution of Komsa and Pasquarello's model, with a Gaussian charge and a fitted dipole between layers of calculated permittivity, lined up at the far atoms. As a check, HSE06 relaxed each state again in a cell of twice the area, without that search. A layer's band edges are calculated apart, in the same functional on a k-mesh, and lined up by the potential at its inner atoms. They are the bulk material's, and lack a thin layer's confinement, though a monolayer's are those of the lone sheet. A crystal's have r²SCAN's shift from spin–orbit coupling, which nothing else has, and a glass's lie in the tails of its bands. No energy has vibrations or temperature.", "known_errors": "Against 10 measured levels of dangling bonds at Si and SiC under SiO₂, HSE06 was 0.58 eV off on average (28% of the gap). That failed our check, as it did no better between like cases than predicting no change. On Si its +1/0 levels were on average 0.31 eV too low (28%), and its 0/−1 levels 0.13 eV too high (12%). On SiC those of a C adatom over a second-layer C, which may not be the measured centre, were 2.01 eV too high (62%). Against 46 measured levels of main-group defects in bulk crystals, placed in the middle of such stacks' channels, HSE06 gave a value for 43, and was 0.13 eV off on average (7% of the gap). That missed our marks, but beat predicting no change between like cases. Against 24 measured levels of transition metals placed likewise, HSE06 was 0.18 eV off on average (13% of the gap). That passed our check. Against 7 measured valence offsets of heterojunctions, HSE06 was 0.12 eV off on average (23% of their size). That missed our marks, but beat predicting no change between like cases. HSE06's isotropic hyperfine couplings were a median of 22% from 9 measured ones. That missed our marks, but beat predicting no change between like cases. A 4×4 k-mesh moved r²SCAN's formation energies of seven defects by up to 0.03 eV (about 1%) in a stack on Si that is 12 Å wide, and a Si vacancy's by 0.18 eV (about 5%) in one of 11 Å. The search for forms had one round unless the method says two, and it can miss a lower one, above all in a glass. After one round, a harder search put some charge over 0.1 eV lower in r²SCAN in 18 of 70 random defects, by 0.55 eV on average (19% of those formation energies) and up to 1.3. After two, a third round did so in 8 of 50 others, by 0.47 eV on average (23% of those formation energies) and up to 1.0. A state with fewer than two unpaired electrons had our DFT code's light search for lower electronic states, and its standard one lowered none of 180 such states. In 139 defects, VASP's r²SCAN levels on the same structures differed by 0.02 eV on average (0.8% of the first layer's HSE06 gap).", "notes": ["At a level outside the gap of GaN, one of the two charges would in time give its carrier to those bands. It stays at the defect here, since this thin cell's gap is wider or its own atoms hold it."], "conventions": "Edges, levels and orbitals count from each functional's own valence edge of GaN, where that layer comes nearest to the defect. A formation energy has the Fermi level there, and exchanges atoms with N₂ molecules. Atoms keep their numbers in the clean stack. The near atoms' places count from the defect's centre, with z across the layers. Each is at its periodic image nearest that, so a bond may cross the cell's edge. An IAO charge is an atom's charge in our DFT code's intrinsic atomic orbitals. A distortion includes any shift of whole layers against each other, which so small a cell can exaggerate.", "the_site_in_the_clean_stack_in_HSE06": {"atoms": [{"atom": "N165", "bonds_angstrom": ["Al 1.900", "Ga 1.955", "Ga 1.955", "Ga 1.955"], "bond_angles_degrees": [107.9, 107.9, 109.0, 109.6, 111.1, 111.2], "iao_charge": -0.91}], "distances_between_its_neighbours_angstrom": [3.15, 3.16, 3.16, 3.18, 3.18, 3.18]}, "band_edges_eV": {"HSE06": {"GaN": {"valence": 0.0, "conduction": 3.21}, "Al₀.₅Ga₀.₅N": {"valence": -0.34, "conduction": 3.81}}, "HISS": {"GaN": {"valence": 0.0, "conduction": 4.06}, "Al₀.₅Ga₀.₅N": {"valence": -0.38, "conduction": 4.68}}, "TASK": {"GaN": {"valence": 0.0, "conduction": 3.11}, "Al₀.₅Ga₀.₅N": {"valence": -0.35, "conduction": 3.82}}, "r²SCAN": {"GaN": {"valence": 0.0, "conduction": 2.36}, "Al₀.₅Ga₀.₅N": {"valence": -0.33, "conduction": 3.02}}, "G₀W₀ from HSE06, in the bulk crystal, on HSE06's scale, with no like correction to the defect's levels": {"known_error": "G₀W₀'s edges aren't shown to be better than the hybrids'. It has no vertex terms or vibrations, its gap of Si is 1.41 eV, or 26% over the 1.12 measured at room temperature, and a start from r²SCAN made seven crystals' gaps 6 to 15% narrower.", "GaN": {"valence": -0.8, "conduction": 3.11}, "Al₀.₅Ga₀.₅N": {"valence": -1.2, "conduction": 3.79}}}, "lowest held charges as the Fermi level rises through the gap of GaN": {"HSE06": ["+3", "+1", "0"], "HISS": ["+3", "+1", "0", "−1"], "TASK": ["+1", "0", "−1"], "r²SCAN": ["+1"]}, "charge_transition_levels": [{"charges": "+3/+2", "eV": {"HSE06": 0.5, "HISS": 0.93, "TASK": 0.04, "r²SCAN": -0.09}, "against GaN": {"in the gap": ["HSE06", "HISS", "TASK"], "under the valence edge": ["r²SCAN"]}, "in_HSE06": {"both_charges_can_be_the_lowest": false, "mass_weighted_distortion_angstrom_root_u": 3.8, "from the edges of GaN, eV": {"over_valence": 0.5, "under_conduction": 2.71}, "from the edges of Al₀.₅Ga₀.₅N, eV": {"over_valence": 0.84, "under_conduction": 3.31}, "at the fixed atoms of charge +3": {"vertical_level_eV": 1.49, "relaxation_energy_eV": 0.99}, "eV in a cell of twice the area": 0.49}}, {"charges": "+3/+1", "eV": {"HSE06": 0.47, "HISS": 0.91, "TASK": -0.05, "r²SCAN": -0.09}, "against GaN": {"in the gap": ["HSE06", "HISS"], "under the valence edge": ["TASK", "r²SCAN"]}, "in_HSE06": {"both_charges_can_be_the_lowest": true, "mass_weighted_distortion_angstrom_root_u": 7.4, "from the edges of GaN, eV": {"over_valence": 0.47, "under_conduction": 2.74}, "from the edges of Al₀.₅Ga₀.₅N, eV": {"over_valence": 0.8, "under_conduction": 3.35}, "eV in a cell of twice the area": 0.45}}, {"charges": "+2/+1", "eV": {"HSE06": 0.43, "HISS": 0.89, "TASK": -0.13, "r²SCAN": -0.09}, "against GaN": {"in the gap": ["HSE06", "HISS"], "under the valence edge": ["TASK", "r²SCAN"]}, "in_HSE06": {"both_charges_can_be_the_lowest": false, "mass_weighted_distortion_angstrom_root_u": 3.6, "from the edges of GaN, eV": {"over_valence": 0.43, "under_conduction": 2.78}, "from the edges of Al₀.₅Ga₀.₅N, eV": {"over_valence": 0.77, "under_conduction": 3.38}, "at the fixed atoms of charge +2": {"vertical_level_eV": 1.41, "relaxation_energy_eV": 0.98}, "eV in a cell of twice the area": 0.42}}, {"charges": "+1/0", "eV": {"HSE06": 3.15, "HISS": 3.68, "TASK": 2.78, "r²SCAN": 2.5}, "against GaN": {"in the gap": ["HSE06", "HISS", "TASK"], "over the conduction edge": ["r²SCAN"]}, "in_HSE06": {"both_charges_can_be_the_lowest": true, "mass_weighted_distortion_angstrom_root_u": 3.0, "from the edges of GaN, eV": {"over_valence": 3.15, "under_conduction": 0.06}, "from the edges of Al₀.₅Ga₀.₅N, eV": {"over_valence": 3.49, "under_conduction": 0.66}, "at the fixed atoms of charge +1": {"vertical_level_eV": 3.87, "relaxation_energy_eV": 0.71}, "at the fixed atoms of charge 0": {"vertical_level_eV": 2.31, "relaxation_energy_eV": 0.85}, "eV in a cell of twice the area": 3.15}}, {"charges": "0/−1", "eV": {"HSE06": 3.31, "HISS": 3.84, "TASK": 2.92, "r²SCAN": 2.75}, "against GaN": {"over the conduction edge": ["HSE06", "r²SCAN"], "in the gap": ["HISS", "TASK"]}, "in_HSE06": {"both_charges_can_be_the_lowest": true, "mass_weighted_distortion_angstrom_root_u": 2.7, "from the edges of GaN, eV": {"over_valence": 3.31, "under_conduction": -0.09}, "from the edges of Al₀.₅Ga₀.₅N, eV": {"over_valence": 3.64, "under_conduction": 0.51}, "at the fixed atoms of charge 0": {"vertical_level_eV": 4.01, "relaxation_energy_eV": 0.7}, "at the fixed atoms of charge −1": {"vertical_level_eV": 2.54, "relaxation_energy_eV": 0.77}, "eV in a cell of twice the area": 3.32}}], "U = E(q+1) + E(q−1) − 2E(q), in eV, by q": {"+2": {"HSE06": -0.07, "HISS": -0.04, "TASK": -0.17, "r²SCAN": 0.0}, "+1": {"HSE06": 2.72, "HISS": 2.78, "TASK": 2.91, "r²SCAN": 2.59}, "0": {"HSE06": 0.15, "HISS": 0.17, "TASK": 0.15, "r²SCAN": 0.25}, "−1": {"r²SCAN": 0.86}}, "charge_states": [{"charge": "+3", "formation_energy_eV": {"HSE06": 0.47, "HISS": -0.43, "r²SCAN": 2.36}, "in_HSE06": {"net_spin_moment_mu_B": 0, "atoms": [{"atom": "Al177", "bonds_angstrom": {"N193": 1.813, "N173": 1.822, "N169": 1.824}, "bond_angles_degrees": [117.0, 117.0, 123.4], "iao_charge": 1.11, "iao_charge_in_the_clean_stack": 1.08}, {"atom": "Ga149", "bonds_angstrom": {"N137": 1.867, "N129": 1.868, "N143": 1.868}, "bond_angles_degrees": [119.7, 119.8, 119.9], "iao_charge": 0.88, "iao_charge_in_the_clean_stack": 0.85}, {"atom": "Ga185", "bonds_angstrom": {"N161": 1.869, "N201": 1.872, "N174": 1.874}, "bond_angles_degrees": [116.2, 117.5, 121.8], "iao_charge": 0.88, "iao_charge_in_the_clean_stack": 0.84}, {"atom": "Ga191", "bonds_angstrom": {"N163": 1.868, "N207": 1.872, "N172": 1.875}, "bond_angles_degrees": [116.2, 117.6, 121.7], "iao_charge": 0.88, "iao_charge_in_the_clean_stack": 0.84}], "distances_across_the_defect_angstrom": {"Ga185–Ga191": 3.88, "Al177–Ga185": 3.92, "Al177–Ga191": 3.92, "Ga149–Ga185": 3.95, "Ga149–Ga191": 3.95, "Al177–Ga149": 3.97}, "largest_move_of_a_host_atom_angstrom": {"within 5 Å": 0.56, "beyond": 0.11}, "localised_orbitals": [{"eV": 1.38, "spin": "both", "filling": 0.0, "share_on_the_near_atoms": 0.86, "largest_shares": {"Ga185": 0.17, "Ga191": 0.16, "Al177": 0.12, "Ga149": 0.09}}, {"eV": 3.81, "spin": "both", "filling": 0.0, "share_on_the_near_atoms": 0.66, "largest_shares": {"Ga185": 0.18, "Ga191": 0.16, "N163": 0.05, "N161": 0.05}}, {"eV": 4.03, "spin": "both", "filling": 0.0, "share_on_the_near_atoms": 0.43, "largest_shares": {"Ga191": 0.09, "Al177": 0.08, "Ga185": 0.04, "Ga149": 0.03}}], "included_correction_for_periodic_images_eV": 0.86, "near_atoms_angstrom": {"Al177": [1.95, 1.13, 0.74], "Ga185": [-1.97, 1.1, 0.74], "Ga191": [-0.04, -2.26, 0.74], "Ga149": [-0.03, -0.02, -2.51], "N193": [1.53, 0.88, 2.49], "N173": [3.14, -0.04, 0.01], "Al213": [-0.02, -0.01, 3.14], "N169": [1.54, 2.75, 0.01], "N201": [-1.6, 0.92, 2.56], "N207": [0.0, -1.84, 2.56], "N129": [1.58, 0.91, -2.59], "N163": [1.6, -2.76, -0.02], "N161": [-1.59, 2.76, -0.02], "N137": [-1.65, 0.91, -2.59], "N143": [-0.04, -1.89, -2.59], "N174": [-3.26, -0.04, 0.01], "N172": [-1.67, -2.81, 0.01]}}, "change of HSE06's formation energy in a cell of twice the area, eV": 0.04}, {"charge": "+2", "formation_energy_eV": {"HSE06": 0.97, "HISS": 0.5, "r²SCAN": 2.27}, "in_HSE06": {"net_spin_moment_mu_B": 1, "atoms": [{"atom": "Al177", "bonds_angstrom": {"N193": 1.835, "N173": 1.845, "N169": 1.846}, "bond_angles_degrees": [114.4, 114.4, 120.1], "iao_charge": 1.03, "iao_charge_in_the_clean_stack": 1.08}, {"atom": "Ga149", "bonds_angstrom": {"N137": 1.883, "N143": 1.883, "N129": 1.885}, "bond_angles_degrees": [116.8, 116.8, 116.9], "iao_charge": 0.8, "iao_charge_in_the_clean_stack": 0.85}, {"atom": "Ga185", "bonds_angstrom": {"N161": 1.902, "N201": 1.902, "N174": 1.907}, "bond_angles_degrees": [112.5, 114.0, 117.5], "iao_charge": 0.76, "iao_charge_in_the_clean_stack": 0.84}, {"atom": "Ga191", "bonds_angstrom": {"N163": 1.901, "N207": 1.902, "N172": 1.907}, "bond_angles_degrees": [112.6, 114.0, 117.5], "iao_charge": 0.76, "iao_charge_in_the_clean_stack": 0.84}], "distances_across_the_defect_angstrom": {"Ga185–Ga191": 3.51, "Ga149–Ga185": 3.55, "Ga149–Ga191": 3.55, "Al177–Ga185": 3.58, "Al177–Ga191": 3.59, "Al177–Ga149": 3.6}, "largest_move_of_a_host_atom_angstrom": {"within 5 Å": 0.29, "beyond": 0.03}, "hirshfeld_spins": {"Ga185": 0.15, "Ga191": 0.15, "Al177": 0.13, "Ga149": 0.11}, "hyperfine_couplings_MHz": [{"atom": "Ga185", "isotope": "Ga-69", "isotropic": 80.2, "principal_values": [49.2, 49.5, 142.0]}, {"atom": "Ga191", "isotope": "Ga-69", "isotropic": 80.4, "principal_values": [49.6, 49.7, 141.9]}, {"atom": "Ga149", "isotope": "Ga-69", "isotropic": -30.8, "principal_values": [-50.3, -50.3, 8.1]}, {"atom": "Al177", "isotope": "Al-27", "isotropic": 17.8, "principal_values": [10.0, 10.1, 33.3]}], "localised_orbitals": [{"eV": -0.18, "spin": "up", "filling": 1.0, "share_on_the_near_atoms": 0.8, "largest_shares": {"Ga185": 0.14, "Ga191": 0.14, "Al177": 0.11, "Ga149": 0.1}}, {"eV": 1.25, "spin": "down", "filling": 0.0, "share_on_the_near_atoms": 0.86, "largest_shares": {"Ga185": 0.16, "Ga191": 0.16, "Ga149": 0.12, "Al177": 0.11}}, {"eV": 3.46, "spin": "up", "filling": 0.0, "share_on_the_near_atoms": 0.69, "largest_shares": {"Ga191": 0.23, "Ga185": 0.12, "N163": 0.05, "N161": 0.05}}, {"eV": 3.52, "spin": "up", "filling": 0.0, "share_on_the_near_atoms": 0.66, "largest_shares": {"Ga185": 0.18, "Ga149": 0.13, "Al177": 0.05, "N129": 0.05}}], "included_correction_for_periodic_images_eV": 0.39, "near_atoms_angstrom": {"Ga185": [-1.8, 0.99, 0.67], "Ga191": [-0.04, -2.05, 0.67], "Al177": [1.79, 1.03, 0.68], "Ga149": [-0.04, -0.02, -2.24], "N193": [1.53, 0.88, 2.49], "N173": [3.13, -0.04, 0.01], "N169": [1.54, 2.74, 0.01], "Al213": [-0.02, -0.01, 3.14], "N129": [1.57, 0.9, -2.57], "N201": [-1.59, 0.92, 2.56], "N207": [0.0, -1.84, 2.56], "N161": [-1.58, 2.75, -0.01], "N163": [1.59, -2.75, -0.01], "N137": [-1.64, 0.9, -2.58], "N143": [-0.04, -1.88, -2.58], "N174": [-3.25, -0.04, 0.01], "N172": [-1.66, -2.8, 0.01]}}, "change of HSE06's formation energy in a cell of twice the area, eV": 0.02}, {"charge": "+1", "formation_energy_eV": {"HSE06": 1.4, "HISS": 1.39, "r²SCAN": 2.18}, "in_HSE06": {"net_spin_moment_mu_B": 0, "atoms": [{"atom": "Al177", "bonds_angstrom": {"N193": 1.855, "N173": 1.866, "N169": 1.866}, "bond_angles_degrees": [111.7, 111.7, 117.4], "iao_charge": 0.99, "iao_charge_in_the_clean_stack": 1.08}, {"atom": "Ga149", "bonds_angstrom": {"N137": 1.925, "N143": 1.925, "N129": 1.931}, "bond_angles_degrees": [110.7, 110.7, 111.1], "iao_charge": 0.68, "iao_charge_in_the_clean_stack": 0.85}, {"atom": "Ga185", "bonds_angstrom": {"N161": 1.943, "N201": 1.943, "N174": 1.948}, "bond_angles_degrees": [107.7, 109.5, 112.7], "iao_charge": 0.67, "iao_charge_in_the_clean_stack": 0.84}, {"atom": "Ga191", "bonds_angstrom": {"N163": 1.942, "N207": 1.943, "N172": 1.948}, "bond_angles_degrees": [107.8, 109.5, 112.7], "iao_charge": 0.67, "iao_charge_in_the_clean_stack": 0.84}], "distances_across_the_defect_angstrom": {"Ga149–Ga185": 3.16, "Ga149–Ga191": 3.16, "Ga185–Ga191": 3.18, "Al177–Ga149": 3.28, "Al177–Ga185": 3.33, "Al177–Ga191": 3.33}, "largest_move_of_a_host_atom_angstrom": {"within 5 Å": 0.15, "beyond": 0.02}, "localised_orbitals": [{"eV": -0.19, "spin": "both", "filling": 1.0, "share_on_the_near_atoms": 0.64, "largest_shares": {"Ga191": 0.1, "Ga185": 0.1, "Ga149": 0.09, "Al177": 0.07}}, {"eV": 3.69, "spin": "both", "filling": 0.0, "share_on_the_near_atoms": 0.64, "largest_shares": {"Ga191": 0.17, "Ga149": 0.13, "Ga185": 0.05, "N207": 0.05}}, {"eV": 3.72, "spin": "both", "filling": 0.0, "share_on_the_near_atoms": 0.76, "largest_shares": {"Ga185": 0.23, "Ga191": 0.11, "Ga149": 0.1, "N201": 0.05}}, {"eV": 3.89, "spin": "both", "filling": 0.0, "share_on_the_near_atoms": 0.4, "largest_shares": {"Al177": 0.09, "Ga149": 0.07, "Ga185": 0.04, "Ga191": 0.04}}], "included_correction_for_periodic_images_eV": 0.1, "near_atoms_angstrom": {"Ga185": [-1.64, 0.89, 0.61], "Ga149": [-0.05, -0.03, -1.96], "Ga191": [-0.05, -1.87, 0.61], "Al177": [1.69, 0.97, 0.64], "N193": [1.53, 0.88, 2.49], "N129": [1.54, 0.89, -2.55], "N173": [3.13, -0.03, 0.02], "N169": [1.53, 2.73, 0.02], "N201": [-1.58, 0.91, 2.55], "N207": [0.0, -1.82, 2.55], "Al213": [-0.02, -0.01, 3.14], "N163": [1.58, -2.73, -0.01], "N161": [-1.58, 2.73, -0.01], "N143": [-0.04, -1.86, -2.56], "N137": [-1.63, 0.89, -2.57], "N174": [-3.24, -0.04, 0.01], "N172": [-1.66, -2.79, 0.02]}}, "change of HSE06's formation energy in a cell of twice the area, eV": 0.01}, {"charge": "0", "formation_energy_eV": {"HSE06": 4.56, "HISS": 5.07, "r²SCAN": 4.68}, "in_HSE06": {"net_spin_moment_mu_B": 1, "atoms": [{"atom": "Al177", "bonds_angstrom": {"N173": 1.885, "N169": 1.886, "N193": 1.906}, "bond_angles_degrees": [107.9, 108.1, 116.2], "iao_charge": 0.92, "iao_charge_in_the_clean_stack": 1.08}, {"atom": "Ga149", "bonds_angstrom": {"N129": 1.96, "N137": 1.975, "N143": 1.979}, "bond_angles_degrees": [103.9, 109.7, 109.7], "iao_charge": 0.56, "iao_charge_in_the_clean_stack": 0.85}, {"atom": "Ga185", "bonds_angstrom": {"N201": 1.966, "N174": 1.971, "N161": 2.012}, "bond_angles_degrees": [103.8, 107.8, 110.3], "iao_charge": 0.59, "iao_charge_in_the_clean_stack": 0.84}, {"atom": "Ga191", "bonds_angstrom": {"N207": 1.966, "N172": 1.972, "N163": 2.01}, "bond_angles_degrees": [103.9, 107.7, 110.6], "iao_charge": 0.59, "iao_charge_in_the_clean_stack": 0.84}], "distances_across_the_defect_angstrom": {"Ga185–Ga191": 2.92, "Al177–Ga149": 3.0, "Ga149–Ga185": 3.11, "Ga149–Ga191": 3.13, "Al177–Ga185": 3.21, "Al177–Ga191": 3.23}, "largest_move_of_a_host_atom_angstrom": {"within 5 Å": 0.15, "beyond": 0.04}, "hirshfeld_spins": {"Ga149": 0.2, "Ga191": 0.13, "Ga185": 0.12, "Al177": 0.1}, "hyperfine_couplings_MHz": [{"atom": "Ga149", "isotope": "Ga-69", "isotropic": 1218.8, "principal_values": [1168.3, 1174.0, 1314.1]}, {"atom": "Ga191", "isotope": "Ga-69", "isotropic": 672.4, "principal_values": [640.6, 641.4, 735.0]}, {"atom": "Ga185", "isotope": "Ga-69", "isotropic": 561.7, "principal_values": [532.5, 533.3, 619.3]}, {"atom": "Al177", "isotope": "Al-27", "isotropic": 109.5, "principal_values": [100.1, 100.7, 127.7]}], "localised_orbitals": [{"eV": 0.07, "spin": "down", "filling": 1.0, "share_on_the_near_atoms": 0.75, "largest_shares": {"Ga185": 0.12, "Ga191": 0.12, "Ga149": 0.1, "Al177": 0.08}}, {"eV": 2.56, "spin": "up", "filling": 1.0, "share_on_the_near_atoms": 0.85, "largest_shares": {"Ga149": 0.19, "Ga191": 0.13, "Ga185": 0.12, "Al177": 0.1}}, {"eV": 3.86, "spin": "down", "filling": 0.0, "share_on_the_near_atoms": 0.71, "largest_shares": {"Ga149": 0.17, "Ga191": 0.11, "Ga185": 0.1, "Al177": 0.07}}, {"eV": 4.2, "spin": "up", "filling": 0.0, "share_on_the_near_atoms": 0.61, "largest_shares": {"Ga185": 0.14, "Ga191": 0.14, "Al177": 0.05, "N163": 0.05}}, {"eV": 4.3, "spin": "down", "filling": 0.0, "share_on_the_near_atoms": 0.66, "largest_shares": {"Ga185": 0.16, "Ga191": 0.15, "N163": 0.06, "Al177": 0.06}}], "included_correction_for_periodic_images_eV": 0.0, "near_atoms_angstrom": {"Ga149": [0.07, 0.04, -1.88], "Ga185": [-1.6, 0.76, 0.66], "Ga191": [-0.15, -1.78, 0.66], "Al177": [1.61, 0.93, 0.53], "N193": [1.49, 0.86, 2.43], "N161": [-1.57, 2.67, 0.02], "N163": [1.52, -2.69, 0.02], "N143": [-0.03, -1.81, -2.55], "N137": [-1.59, 0.88, -2.56], "N173": [3.14, -0.03, 0.01], "Al213": [-0.05, -0.03, 3.14], "N169": [1.54, 2.74, 0.01], "N201": [-1.62, 0.91, 2.62], "N207": [-0.02, -1.86, 2.62], "N129": [1.63, 0.94, -2.65], "N174": [-3.28, -0.06, 0.02], "N172": [-1.69, -2.82, 0.02]}}, "change of HSE06's formation energy in a cell of twice the area, eV": 0.01, "higher_forms_without_the_electronic_search": {"r²SCAN": [{"eV_higher": 0.06, "net_spin_moment_mu_B": 1}]}}, {"charge": "−1", "formation_energy_eV": {"HSE06": 7.86, "HISS": 8.91, "r²SCAN": 7.43}, "in_HSE06": {"net_spin_moment_mu_B": 0, "atoms": [{"atom": "Al177", "bonds_angstrom": {"N173": 1.907, "N169": 1.908, "N193": 1.969, "Ga149": 2.725}, "bond_angles_degrees": [95.9, 96.3, 104.2, 104.5, 115.2, 141.0], "iao_charge": 0.84, "iao_charge_in_the_clean_stack": 1.08}, {"atom": "Ga149", "bonds_angstrom": {"N129": 1.994, "N137": 2.037, "N143": 2.045, "Al177": 2.725}, "bond_angles_degrees": [81.9, 97.4, 107.9, 107.9, 128.3, 128.5], "iao_charge": 0.44, "iao_charge_in_the_clean_stack": 0.85}, {"atom": "Ga185", "bonds_angstrom": {"N201": 1.99, "N174": 1.992, "N161": 2.096, "Ga191": 2.682}, "bond_angles_degrees": [97.3, 98.1, 99.9, 103.7, 111.0, 145.1], "iao_charge": 0.53, "iao_charge_in_the_clean_stack": 0.84}, {"atom": "Ga191", "bonds_angstrom": {"N207": 1.989, "N172": 1.996, "N163": 2.089, "Ga185": 2.682}, "bond_angles_degrees": [97.8, 98.0, 100.2, 103.8, 111.4, 144.2], "iao_charge": 0.52, "iao_charge_in_the_clean_stack": 0.84}], "distances_across_the_defect_angstrom": {"Ga185–Ga191": 2.68, "Al177–Ga149": 2.72, "Ga149–Ga185": 3.08, "Ga149–Ga191": 3.11, "Al177–Ga185": 3.16, "Al177–Ga191": 3.19}, "new_bonds_angstrom": {"Ga149–Al177": 2.72, "Ga185–Ga191": 2.68}, "largest_move_of_a_host_atom_angstrom": {"within 5 Å": 0.29, "beyond": 0.06}, "localised_orbitals": [{"eV": 0.12, "spin": "both", "filling": 1.0, "share_on_the_near_atoms": 0.59, "largest_shares": {"Ga185": 0.09, "Ga191": 0.08, "Ga149": 0.07, "Al177": 0.06}}, {"eV": 2.78, "spin": "both", "filling": 1.0, "share_on_the_near_atoms": 0.86, "largest_shares": {"Ga149": 0.19, "Ga191": 0.12, "Ga185": 0.12, "Al177": 0.11}}, {"eV": 4.72, "spin": "both", "filling": 0.0, "share_on_the_near_atoms": 0.49, "largest_shares": {"Ga185": 0.11, "Ga191": 0.1, "N161": 0.04, "N163": 0.04}}, {"eV": 5.02, "spin": "both", "filling": 0.0, "share_on_the_near_atoms": 0.41, "largest_shares": {"Al177": 0.09, "Ga149": 0.06, "Ga185": 0.04, "Ga191": 0.04}}], "included_correction_for_periodic_images_eV": 0.08, "near_atoms_angstrom": {"Ga149": [0.17, 0.11, -1.78], "Ga185": [-1.58, 0.63, 0.7], "Al177": [1.55, 0.91, 0.42], "Ga191": [-0.25, -1.7, 0.71], "N193": [1.47, 0.85, 2.39], "N161": [-1.56, 2.62, 0.05], "N163": [1.48, -2.67, 0.05], "N143": [-0.03, -1.78, -2.54], "N137": [-1.56, 0.88, -2.55], "Al213": [-0.07, -0.04, 3.13], "N173": [3.16, -0.03, 0.0], "N169": [1.56, 2.77, 0.0], "N201": [-1.65, 0.91, 2.67], "N207": [-0.03, -1.89, 2.67], "N174": [-3.32, -0.07, 0.02], "N172": [-1.73, -2.86, 0.03], "N129": [1.7, 0.98, -2.71]}}, "change of HSE06's formation energy in a cell of twice the area, eV": 0.03, "higher_forms_without_the_electronic_search": {"r²SCAN": [{"eV_higher": 0.14, "net_spin_moment_mu_B": 0, "new_bonds_angstrom": {"Ga149–Ga185": 2.65, "Al177–Ga191": 2.74}}]}}], "HSE06's levels beyond that range, without the electronic search, eV": {"−1/−2": 4.3}, "charges_tried_and_not_held": {"r²SCAN": {"−3": "an electron lay in the stack's own empty states, wholly or in part", "−4": "an electron lay in the stack's own empty states, wholly or in part"}}, "agreement_of_the_functionals": {"formation_energies_of_one_sign": "4 of 5"}, "run_times": ["r²SCAN relaxation in our DFT code, 16 runs (319 to 320 atoms): 85 to 950 s each on 16 vCPUs (AMD EPYC, AMD EPYC 9755, Intel Xeon).", "search of the defect's forms with the learned potential PET-MAD, 2 runs (319 atoms): 235 to 307 s each on 16 vCPUs (Intel Xeon).", "r²SCAN single point with a search for lower states in our DFT code, 7 runs (319 to 320 atoms): 108 to 282 s each on 32 vCPUs (AMD EPYC).", "r²SCAN rough single points on the proposed forms in our DFT code, 4 runs (319 atoms): 194 to 745 s each on 16 vCPUs (AMD EPYC, Intel Xeon).", "r²SCAN relaxation in our DFT code, 11 runs (319 atoms): 136 to 1,172 s each on 32 vCPUs (AMD EPYC, Intel Xeon).", "relaxations with a learned potential, and not DFT, 12 runs (319 atoms): 8 to 17 s each on one shared H100.", "HSE06 relaxation in our DFT code, 7 runs (319 to 320 atoms): 271 to 921 s each on 32 vCPUs (AMD EPYC, AMD EPYC 9755, Intel Xeon).", "HSE06 single point with a search for lower states in our DFT code (320 atoms): 49 s on one H200.", "HSE06 single point with a search for lower states in our DFT code, 12 runs (319 atoms): 48 to 134 s each on one H100.", "HISS single point with a search for lower states in our DFT code, 5 runs (319 atoms): 61 to 81 s each on one H100.", "HISS single point with a search for lower states in our DFT code (320 atoms): 75 s on one H200.", "TASK single point with a search for lower states in our DFT code, 5 runs (319 atoms): 15 to 26 s each on one H100.", "TASK single point with a search for lower states in our DFT code (320 atoms): 121 s on 32 vCPUs (AMD EPYC).", "HSE06 relaxation in our DFT code (640 atoms): 41 s on one H200.", "HSE06 relaxation in our DFT code, 5 runs (639 atoms): 44 to 109 s each on one H100."]}